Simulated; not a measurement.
{"step": "C2H4* + O* → CH2CH* + OH*", "face": "Ir(100)", "about": "Part of a network of reactions for the thermal atomic layer deposition of Ir on itself. The slab was cut from the crystal at rev-vdW-DF2's lattice (a = 3.859 Å), and is 7.7 Å thick, with its lowest 60% of atoms held. In rev-vdW-DF2 its surface energy is 22% above that of the lowest face that was tried, (111). In rev-vdW-DF2's tests of this slab with Cl, CO and an adatom, a finer k-mesh than the energies' moved an energy of adsorption by up to 0.009 eV (0.5%), a wider cell (where the site was the same) by 0.02 eV (0.9%), and more held layers by 0.06 eV (3.3%), where the percentages are of those energies' mean size. This face is as it was cut. A real clean Ir(100) takes on a denser, nearly hexagonal top layer, which many adsorbates undo, and which wasn't calculated.", "method": "Plane-wave PAW DFT in our DFT code. rev-vdW-DF2 made the structures and vibrations, from starts that learned potentials proposed, and r²SCAN+rVV10, optB88-vdW and RPBE are single points on those structures. optB88-vdW is close kin to rev-vdW-DF2, so their agreement shows little, and RPBE has no dispersion, so it binds large fragments too weakly. A star marks what is adsorbed. Each fragment is alone in its cell on a clean face, where a film that grows is crowded and rough. Energies are electronic, with no zero-point energy unless they say so. The slab is Ir80, with its lowest 48 atoms held, in a cell of 1.19 nm² by 22.5 Å, with a dipole correction. Its k-mesh is 2×2 shifted for structures and 3×3 shifted for energies, which are extrapolated from a Gaussian smearing of 0.2 eV. Each energy had a search for lower electronic states. rev-vdW-DF2's also tested for a magnet, and the other methods have spin only where it found one. Wavenumbers are with the slab held still, so by the reduced mass the stretch of a bond to one of its atoms is too low, by up to about half where that atom is much the lighter. Reactants and products are each at their lowest found, and apart, from runs that aren't among those timed here. Atoms count as bonded within 1.22 times the sum of their covalent radii plus 0.1 Å, and hollows of different stacking aren't told apart.", "search": "The learned potential PET-MAD began 18 scans and 40 guesses with the bonds half made, and refined the lowest, which it also tried at 24 other places. Another learned potential climbed from 32 copies of the lowest tops. DFT tried 3 of the lowest paths, and a lower one may exist. Moves between sites and conformers are taken to be faster than the step. One calculator jumped between all these structures, which is the likely cause of any warning on its trajectory's energy.", "known_errors": ["Against 15 barriers of small molecules on Ru, Rh, Ir and NiAl, derived from measurements (three are those of functionals that match molecular beams, one of them RPBE), the mean absolute error was 0.41 eV (46% of the mean size) in rev-vdW-DF2, 0.50 (55%) in r²SCAN+rVV10, 0.35 (39%) in optB88-vdW and 0.16 (18%) in RPBE. On average rev-vdW-DF2 put the 7 from the gas 0.56 eV (77%) too low, the 5 splittings on the surface 0.29 eV (31%) too low and the 3 recombinations 0.28 eV (22%) too high. In rev-vdW-DF2, 29 differences between them of over 0.2 eV (0.87 on average) were 58% off, and 86% had the right sign. So rev-vdW-DF2 missed our pass mark (0.2 eV and 25%, with differences under 50% off and 85% right in sign). RPBE met it. Trends between faces are barely tested. No measured case had a halogen, a precursor or a large ligand, or was on Mo or a silicide.", "A random 162 steps were searched again on PET-MAD alone, about three times as hard and from another seed. In rev-vdW-DF2 its top was over 0.1 eV lower (about 14% of a typical barrier) in 24, and that much higher in 11. Only 10 of the lower ones were converged saddles that lead to the products, and those were at most 0.5 eV lower.", "As a test of the program alone, VASP made r²SCAN+rVV10 single points on the same structures for 1099 steps of smaller fragments without spin. Its barriers differed from our DFT code's by a mean 0.004 eV (0.6% of their mean size), and by at most 0.03."], "outcome": "The top is a saddle that was converged on DFT's forces, with a negative curvature along its mode. DFT relaxations from its two sides gave the structures before and after it. Those could stop at 0.05 eV/Å, so either may be a shelf and no true minimum.", "top_above_the_reactants_eV": {"rev-vdW-DF2": 0.93, "r²SCAN+rVV10": 0.89, "optB88-vdW": 1.02, "RPBE": 1.07, "range": "0.18 eV, 18% of their mean size (0.13 eV without RPBE)"}, "reaction_energy_eV": {"rev-vdW-DF2": -0.43, "r²SCAN+rVV10": -0.58, "optB88-vdW": -0.28, "RPBE": -0.28, "range": "0.30 eV, 76% of their mean size (0.30 eV without RPBE)", "signs": "agree"}, "rates": {"about": "By transition-state theory, at kT/h over the highest in free energy of the top and the two sides, with no tunnelling, diffusion or count of equivalent paths. Where two fragments meet, a constant is per site, and is to be multiplied by both coverages. The adsorbate's atoms vibrate harmonically on a rigid slab, with imaginary modes and those under 50 cm⁻¹ raised to that, which understates the entropy of what is loosely bound.", "°C": [200, 300, 400], "forward": {"rev-vdW-DF2_zero_point_change_to_the_top_eV": -0.13, "rev-vdW-DF2_prefactor_over_the_top_at_300_°C_per_s": "1.7e+12", "log10_rate_constant_per_s": {"rev-vdW-DF2": [3.7, 5.2, 6.3], "r²SCAN+rVV10": [4.1, 5.5, 6.5], "optB88-vdW": [2.7, 4.4, 5.6], "RPBE": [2.2, 4.0, 5.2], "range": [1.9, 1.5, 1.3], "range_without_RPBE": [1.4, 1.1, 0.9]}}, "backward": {"rev-vdW-DF2_zero_point_change_to_the_top_eV": -0.03, "rev-vdW-DF2_prefactor_over_the_top_at_300_°C_per_s": "6.6e+12", "log10_rate_constant_per_s": {"rev-vdW-DF2": [-1.3, 1.2, 2.9], "r²SCAN+rVV10": [-2.6, 0.1, 2.0], "optB88-vdW": [-0.7, 1.7, 3.3], "RPBE": [-1.2, 1.3, 3.0], "range": [1.9, 1.6, 1.3], "range_without_RPBE": [1.9, 1.6, 1.3]}}}, "in_rev-vdW-DF2": {"apart": {"C2H4*": "C to 1 Ir (×2)", "O*": "O to 2 Ir", "CH2CH*": "C to 2 Ir (×2); H to 1 Ir", "OH*": "O to 2 Ir"}, "along_the_path": {"before": {"eV_against_the_top_on_the_structures_mesh": -0.99, "parting_C4–H6_Å": 1.1, "forming_H6–O7_Å": 2.67, "bonded": "C to 1 Ir (×2); O to 2 Ir"}, "top": {"eV_against_the_top_on_the_structures_mesh": 0.0, "parting_C4–H6_Å": 1.38, "forming_H6–O7_Å": 1.23, "bonded": "C to 1 Ir; C to 2 Ir; O to 2 Ir"}, "after": {"eV_against_the_top_on_the_structures_mesh": -0.76, "parting_C4–H6_Å": 2.69, "forming_H6–O7_Å": 0.98, "bonded": "C to 1 Ir; C to 2 Ir; O to 2 Ir"}}, "at_the_top": {"bonds_to_the_slab_Å": {"C1–Ir(s)": [2.11], "C4–Ir(s)": [2.18, 2.24], "O7–Ir(s)": [2.02, 2.03]}, "own_bonds_Å": {"C1–H2": 1.09, "C1–H3": 1.09, "C1–C4": 1.46, "C4–H5": 1.1, "C4–H6": 1.38, "H6–O7": 1.23}, "bader_charge_e": -0.76, "bader_charges_e": {"C1": -0.09, "H2": 0.06, "H3": 0.06, "C4": -0.42, "H5": 0.07, "H6": 0.42, "O7": -0.86}, "work_function_eV": {"clean": 5.81, "with_it": 5.42}, "d_band_centre_of_the_bonded_atoms_when_clean_eV": -2.02, "largest_move_of_a_slab_atom_Å": 0.16, "wavenumbers_cm-1": "1438i 165 214 259 375 390 427 497 563 710 807 922 963 1068 1129 1183 1368 1423 2915 2996 3074", "structure_Å": "C1 0.00 0.00 2.21; H2 0.85 -0.39 2.78; H3 -0.96 -0.42 2.50; C4 0.09 1.39 1.77; H5 0.97 1.88 2.21; H6 -1.28 1.60 1.78; O7 -2.46 1.39 1.50; Ir(s) 0.21 -0.10 0.10; Ir(s) 0.15 2.76 0.07; Ir(s) -2.61 -0.05 0.08; Ir(s) -2.63 2.81 0.07"}}, "run_times": ["a search for a fragment's poses with the learned potential PET-MAD (86 atoms): 270 s on 16 vCPUs (Intel Xeon).", "a search for a step's saddles with the learned potential PET-MAD (87 atoms): 1,361 s on 16 vCPUs (AMD EPYC).", "rev-vdW-DF2 search for a saddle and its ends in our DFT code, with the learned potential PET-MAD choosing the steps, 2 runs (87 atoms): 1,189 to 4,428 s each on 16 vCPUs (Intel Xeon).", "rev-vdW-DF2 relaxation of a slab in our DFT code (80 atoms): 58 s on 16 vCPUs (Intel Xeon).", "rev-vdW-DF2 single point on a slab in our DFT code, with a search for lower electronic states, 3 runs (80 to 87 atoms): 42 to 428 s each on 16 vCPUs (AMD EPYC).", "r²SCAN+rVV10 single point on a slab in our DFT code, with a search for lower electronic states, 2 runs (80 to 87 atoms): 184 to 260 s each on 16 vCPUs (AMD EPYC).", "optB88-vdW single point on a slab in our DFT code, with a search for lower electronic states, 2 runs (80 to 87 atoms): 59 to 99 s each on 16 vCPUs (AMD EPYC, Intel Xeon).", "RPBE single point on a slab in our DFT code, with a search for lower electronic states, 2 runs (80 to 87 atoms): 84 to 106 s each on 16 vCPUs (Intel Xeon).", "searches for saddles and their ends with a learned potential, and not DFT (87 atoms): 17 s on one shared H100.", "rev-vdW-DF2 force constants of an adsorbate by finite differences in our DFT code, 2 runs (87 atoms): 475 to 496 s each on 16 vCPUs (AMD EPYC)."]}